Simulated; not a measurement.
{"formula": "SrLaMgNbO6", "space_group": "I-4", "property": "electronic permittivity and Born charges", "method": {"name": "HSE06 perturbation theory, with the ions held, on the structure from r²SCAN", "program": "dft", "known_error": "In our tests of HSE06 on 19 crystals without moments, the electronic permittivity was typically 2% from the measured one, and at worst 35% too low."}, "notes": ["The indices and the reflectance, at normal incidence, hold well below the gap and above the vibrations, and the polarisability is by Clausius and Mossotti's relation. A single permittivity is a mean over directions, and the single index and the reflectance follow from the mean electronic permittivity. The principal indices are listed lowest first, and the birefringence is their spread.", "Tensors have x along a and y in the plane of a and b, and a Born tensor is that of the atom at its site's listed position, with a row for each direction of the field. An element's sites are numbered in the structure's order.", "The remaining notes are on the crystal's structure and ground state.", "In a wide-gap oxide of Ti, V, Nb, Ta, Mo or W, the gap in r²SCAN is typically 0 to 15% below the measured edge of absorption, by our tests."], "caution": "Some of these results are doubtful; see the notes after them.", "values": {"electronic_permittivity": 4.16, "refractive_index": 2.04, "principal_refractive_indices": [2.026, 2.026, 2.066], "birefringence": 0.04, "reflectance_below_the_gap": 0.117, "electronic_polarisability_Å3_per_formula_unit": 15.4, "electronic_permittivity_tensor": [[4.1, 0, 0], [0, 4.1, 0], [0, 0, 4.27]], "born_charges_e": [{"site": "Sr", "mean": 2.53, "tensor": [[2.43, -0.06, 0], [0.06, 2.43, 0], [0, 0, 2.73]]}, {"site": "La", "mean": 4.25, "tensor": [[4.02, -0.26, 0], [0.26, 4.02, 0], [0, 0, 4.73]]}, {"site": "Mg", "mean": 2.55, "tensor": [[2.53, 0.17, 0], [-0.17, 2.53, 0], [0, 0, 2.59]]}, {"site": "Nb", "mean": 6.0, "tensor": [[6.04, 0.31, 0], [-0.31, 6.04, 0], [0, 0, 5.92]]}, {"site": "O1", "mean": -2.51, "tensor": [[-1.81, -0.09, 0], [0.07, -2.26, 0], [0, 0, -3.47]]}, {"site": "O2", "mean": -2.58, "tensor": [[-2.19, 0.65, -0.1], [0.65, -3.28, -0.39], [-0.11, -0.37, -2.26]]}]}, "structure": {"cell": {"a": 5.595, "c": 8.054}, "sites": [["Sr", "2a", 0, 0, 0], ["La", "2b", 0, 0, 0.5], ["Mg", "2c", 0, 0.5, 0.25], ["Nb", "2d", 0, 0.5, 0.75], ["O", "4f", 0, 0.5, 0.5041], ["O", "8g", 0.1883, 0.1996, 0.7405]], "relaxed_in": "r²SCAN", "starting_structure": "a calculated one from the Alexandria database"}, "ground_state": {"method": "r²SCAN", "program": "dft", "energy_above_hull_meV_per_atom": 1, "magnetic_order": "none"}, "notes_on_the_results": {"notes": ["The structure's stability wasn't tested in HSE06. In r²SCAN a vibration at Γ is imaginary, at 85i cm⁻¹."]}, "run_times": {"this_property": ["HSE06 single point (10 atoms, 3×3×3 k-mesh): 8 s on 16 vCPUs (AMD EPYC).", "HSE06 DFPT permittivity and Born charges with their ground state (10 atoms, 3×3×3 k-mesh, further k-points of its own for the field's response): 26 s on 16 vCPUs (AMD EPYC).", "Together these used 9.1 vCPU-minutes."]}}